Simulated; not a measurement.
{"fragment": "W(N(CH3)2)2", "formula": "WC4H12N2", "face": "W(110)", "about": "Part of a network of reactions for the thermal atomic layer deposition of W on itself. The slab was cut from the crystal at rev-vdW-DF2's lattice (a = 3.172 Å), and is 6.7 Å thick, with its lowest 50% of atoms held. In rev-vdW-DF2's tests of this slab with Cl, CO and an adatom, a finer k-mesh than the energies' moved an energy of adsorption by up to 0.04 eV (2.1%), a wider cell (where the site was the same) by 0.010 eV (0.5%), and more held layers by 0.02 eV (0.8%), where the percentages are of those energies' mean size.", "method": "Plane-wave PAW DFT. rev-vdW-DF2 made the structures and vibrations, from starts that learned potentials proposed, and r²SCAN+rVV10, optB88-vdW and RPBE are single points on those structures. optB88-vdW is close kin to rev-vdW-DF2, so their agreement shows little, and RPBE has no dispersion, so it binds large fragments too weakly. A star marks what is adsorbed. Each fragment is alone in its cell on a clean face, where a film that grows is crowded and rough. Energies are electronic, with no zero-point energy unless they say so. The slab is W64, with its lowest 32 atoms held, in a cell of 1.14 nm² by 25 Å, with a dipole correction. Its k-mesh is 3×3 for structures and 3×3 for energies, which are extrapolated from a Gaussian smearing of 0.2 eV. Each energy had a search for lower electronic states. rev-vdW-DF2's also tested for a magnet, and the other methods have spin only where it found one. Free molecules and solids were relaxed in rev-vdW-DF2 too, in cells and meshes of their own, and each method has one cutoff for them and the slab. Atoms count as bonded within 1.22 times the sum of their covalent radii plus 0.1 Å, and hollows of different stacking aren't told apart. Wavenumbers are with the slab held still, so by the reduced mass the stretch of a bond to one of its atoms is too low, by up to about half where that atom is much the lighter.", "search": "The learned potential PET-MAD relaxed 112 starts, which were made by docking it at random sites. It then tried 96 changes to the lowest. Another learned potential relaxed 144 more starts. DFT relaxed 2 of the proposed structures.", "known_errors": ["Against 9 binding energies of H, O and small molecules on Ru, Rh and Ir, derived from measurements, the mean absolute error was 0.33 eV (29% of the mean size) in rev-vdW-DF2, 0.49 (43%) in r²SCAN+rVV10, 0.33 (29%) in optB88-vdW and 0.29 (25%) in RPBE. In rev-vdW-DF2, all of them were too strong. RPBE's error is mostly that of NH₃ and two alkanes, which it binds too weakly or not at all. In rev-vdW-DF2, 7 differences between them of over 0.2 eV (0.61 on average) were 25% off, and 100% had the right sign. So rev-vdW-DF2 missed our pass mark (0.2 eV and 25%, with differences under 50% off and 85% right in sign). Trends between faces are barely tested. No measured case had a halogen, a precursor or a large ligand, or was on Mo or a compound.", "In all 26 whole reactions that were checked against tabulated enthalpies (of metal halides, carbonyls and RuO₄), all four methods put the way from the gaseous precursor to the film too far uphill, by a mean 1.6 to 1.9 eV a molecule (47% to 57% of the mean size). Their spread doesn't show this error, and how it's shared among the steps is unknown.", "A random 75 early fragments were searched again, about three times as hard and from another seed. In rev-vdW-DF2 that found a state over 0.1 eV lower (3% of a mean formation energy) in 6 of them, by at most 0.8 eV. The larger ones among them had had about 50 to 65 starts on PET-MAD, where later ones have 112."], "formation_energy_eV": {"reaction": "W(solid) + 4 CH4(g) + 2 NH3(g) → W(N(CH3)2)2* + 5 H2(g)", "rev-vdW-DF2": 1.51, "r²SCAN+rVV10": 1.76, "optB88-vdW": 1.33, "RPBE": 3.9, "range": "2.57 eV, 121% of their mean size (0.43 eV without RPBE)", "signs": "agree"}, "in_rev-vdW-DF2": {"bonded": "W to 4 W; N to 1 W (×2)", "bonds_to_the_slab_Å": {"W1–W(s)": [2.51, 2.51, 2.88, 2.88], "N6–W(s)": [2.23], "N15–W(s)": [2.23]}, "own_bonds_Å": {"W1–N6": 2.12, "C2–N6": 1.48, "N6–C7": 1.48, "W1–N15": 2.12, "C11–N15": 1.48, "N15–C16": 1.48}, "bader_charge_e": -0.57, "bader_charges_e": {"W1": 0.54, "C2": 0.28, "N6": -1.13, "C7": 0.28, "C11": 0.28, "N15": -1.13, "C16": 0.28}, "work_function_eV": {"clean": 5.02, "with_it": 3.78}, "d_band_centre_of_the_bonded_atoms_when_clean_eV": 0.0, "largest_move_of_a_slab_atom_Å": 0.18, "wavenumbers_cm-1": "82 83 84 98 141 143 165 168 183 231 234 255 256 261 282 286 305 421 427 502 505 885 893 987 987 1054 1056 1088 1089 1109 1111 1178 1179 1364 1365 1388 1389 1404 1404 1417 1418 1423 1425 1431 1432 2863 2865 2867 2869 2918 2920 2920 2922 2987 2987 2989 2990", "poses_and_their_eV_above_it_on_the_structures_mesh": [["W to 4 W; N to 1 W (×2)", 0.0], ["W to 4 W; N to 1 W (×2)", 0.69]], "structure_Å": "W1 0.00 0.00 1.94; C2 -2.77 0.50 3.14; H3 -2.97 -0.48 2.69; H4 -2.47 0.36 4.20; H5 -3.70 1.09 3.11; N6 -1.70 1.20 2.39; C7 -1.39 2.44 3.13; H8 -2.26 3.13 3.11; H9 -1.16 2.22 4.19; H10 -0.53 2.96 2.69; C11 1.40 -2.44 3.14; H12 0.54 -2.96 2.70; H13 1.18 -2.21 4.20; H14 2.27 -3.12 3.11; N15 1.70 -1.20 2.39; C16 2.77 -0.49 3.13; H17 2.97 0.49 2.69; H18 3.70 -1.08 3.10; H19 2.48 -0.35 4.19; W(s) -0.93 -1.32 0.02; W(s) -1.86 1.31 0.17; W(s) 1.86 -1.31 0.17; W(s) 0.93 1.32 0.02"}, "run_times": ["a search for a fragment's poses with the learned potential PET-MAD (83 atoms): 503 s on 16 vCPUs (AMD EPYC).", "relaxations with a learned potential, and not DFT (83 atoms): 13 s on one shared H100.", "rev-vdW-DF2 relaxation of a slab, 3 runs (64 to 83 atoms): 78 to 1,387 s each on 16 vCPUs (AMD EPYC, Intel Xeon).", "rev-vdW-DF2 single point on a slab, with a search for lower electronic states, 3 runs (64 to 83 atoms): 122 to 747 s each on 16 vCPUs (AMD EPYC, Intel Xeon).", "r²SCAN+rVV10 single point on a slab, with a search for lower electronic states, 2 runs (64 to 83 atoms): 151 to 289 s each on 16 vCPUs (AMD EPYC, Intel Xeon).", "optB88-vdW single point on a slab, with a search for lower electronic states, 2 runs (64 to 83 atoms): 45 to 49 s each on 16 vCPUs (AMD EPYC).", "RPBE single point on a slab, with a search for lower electronic states, 2 runs (64 to 83 atoms): 29 to 68 s each on 16 vCPUs (AMD EPYC).", "rev-vdW-DF2 force constants of an adsorbate by finite differences in the DFT code, 4 runs (83 atoms): 984 to 1,676 s each on 16 vCPUs (AMD EPYC, Intel Xeon)."]}